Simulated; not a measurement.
{"property": "migration barrier of a dopant or an impurity", "host": "GaAs", "host_structure": "zinc-blende", "guest": "Mo", "defect": "interstitial Mo", "charge": 2, "unpaired_electrons": 2, "choice_of_charge": "A rough first look in r²SCAN tried the charges +2, +1 and 0. This one was taken as the lowest of those over part of the gap. It needn't be the stable one at a given Fermi level.", "definition": "The highest point of the lowest path that was found on which the guest can travel without end in at least one direction, counted from the defect's lowest form (a form is a relaxed local minimum), at a fixed charge and spin. As for diffusion in equilibrium, the path needn't pass through that form, though a guest that starts there has to get out of it first. The guest may take a host atom's site while that atom stays beside it (within 3.3 Å for the lowest form, unless the path has a lower one, and about 4.7 Å on the way, or 0.3 Å more in the larger cell). It leaves out the energy to form the defect, and any trapping at others.", "method": "Plane-wave PAW DFT in our DFT code, on the host's r²SCAN lattice, with the supercell fixed and all atoms free. Forms were relaxed from many starts and joined by climbing-image elastic bands, in r²SCAN at 420 eV, in 64 sites with 2×2×2 k-points. The search then went on from its low forms and hops in 216 sites with one mean-value k-point. In all it took 224 relaxations and 114 bands in r²SCAN. r²SCAN's barrier is from single points on the deciding structures, at 520 eV with 2×2×2 k-points. HSE06's adds to each of those the change from r²SCAN to HSE06 in the 64-site cell, where both relaxed the forms and the bands. HSE06 had no search of its own. The number of unpaired electrons was held, and a path on which it changes could be lower. A charged cell has a uniform background, and no correction, which would nearly cancel in a barrier. There is no zero-point, thermal, spin–orbit or added dispersion term.", "known_errors": "Against measured barriers of interstitials, r²SCAN missed 13 in covalent semiconductors, mostly silicon, by 0.11 eV on average (at worst 0.75 too low); 5 of H, Li and He in TiO₂, SnO₂ and In₂O₃ by 0.42 eV on average (at worst 1.15 too low); and 10 loosely measured ones, most in nitrides, by 0.43 eV on average (at worst 1.15 too low). HSE06 did about as well. None was of a halogen or in HfO₂, ZrO₂ or Al₂O₃, and a measured barrier can include trapping or be along a harder direction. The search can miss a lower form or path. A second one, with other random starts and twice the effort, moved 3 of 97 barriers by over 0.1 eV. VASP, on the same structures, came within 0.02 eV of 18 r²SCAN barriers of closed-shell defects in hosts with a gap, on average, and 0.11 at worst.", "doubts": ["Some of these results are doubtful; see the notes after them."], "migration_barrier_eV": {"r2SCAN": 1.45, "HSE06": 1.53}, "r2SCAN_barrier_is_for_travel": "in all three dimensions", "directions": {"about": "These are r²SCAN's as relaxed, and those by extent count from form A. Directions and planes are in the conventional cell, and stand for their equivalents, which together may span more dimensions than one path does. All but the lowest had a lighter search, and so are upper bounds.", "r2SCAN_barriers_by_extent_of_travel_eV": {"in all three dimensions": 1.42}}, "path": {"about": "Structures and energies here are r²SCAN's as relaxed, before the final single points, and energies count from form A. A letter stands for all of a form's copies by symmetry, and a hop may be taken either way. Up to five of the lowest forms are listed, with those on the path. Other atoms than those named may lie well off their sites.", "forms": {"A": {"r2SCAN_energy_eV": 0.0, "is": "Mo between the sites. Nearest to the guest are 4 Ga at 2.57 to 2.68 Å and 6 As at 2.78 to 2.87 Å."}, "B": {"r2SCAN_energy_eV": 0.53, "is": "Mo on a site of Ga, with a displaced Ga atom 2.6 Å from it. Nearest to the guest are 4 As at 2.51 to 2.53 Å and 1 Ga at 2.56 Å."}, "C": {"r2SCAN_energy_eV": 0.95, "is": "Mo between the sites. Nearest to the guest are 1 As at 2.37 Å, 1 Ga at 2.50 Å, 3 As at 2.59 to 2.72 Å and 2 Ga at 2.94 Å."}, "D": {"r2SCAN_energy_eV": 0.98, "is": "Mo between the sites. Nearest to the guest are 2 As at 2.45 to 2.47 Å, 1 Ga at 2.48 Å, 2 As at 2.76 Å and 4 Ga at 3.01 to 3.04 Å."}, "E": {"r2SCAN_energy_eV": 1.03, "is": "Mo between the sites. Nearest to the guest are 3 As at 2.47 to 2.58 Å, 1 Ga at 2.52 Å, 1 As at 2.82 Å and 2 Ga at 2.89 to 2.90 Å."}}, "hops": [{"hop": 1, "between": ["A", "C"], "largest_moves": "Mo by 2.2 Å", "r2SCAN_energies_along_it_eV": [0.0, 0.38, 1.42, 1.18, 0.99, 0.96], "is_the_highest": true, "its_moments_or_occupations_change_on_the_way": true}], "a_sequence_of_hops_that_repeats": [1, 1], "at_the_highest_saddle": "Nearest to the guest are 3 As at 2.50 to 2.57 Å, 1 Ga at 2.51 Å and 2 Ga at 2.71 Å."}, "other_spins_with_energies_over_this_lowest_form": [{"unpaired_electrons": 4, "lowest_form_eV": {"r2SCAN": 0.47, "HSE06": 0.45}, "top_of_its_path_eV": {"r2SCAN": 1.17, "HSE06": 1.2}}, {"unpaired_electrons": 0, "is_a_closed_shell": true, "lowest_form_eV": {"r2SCAN_in_the_smaller_cell": 0.47}, "top_of_its_path_eV": {"r2SCAN_in_the_smaller_cell": 2.29}}], "r2SCAN_as_relaxed_by_sites_in_the_supercell_eV": {"64": 1.5, "216": 1.42, "64, for the larger cell's form and saddle": 1.5}, "structures": {"about": "The cells are the host's r²SCAN ones. The atoms are those within 4.5 Å of the guest, in Å from it, as r²SCAN relaxed them. The saddle needn't lie beside the lowest form.", "space_group": "F-43m (216)", "conventional_cell_ang": [[5.667, 0.0, 0.0], [0.0, 5.667, 0.0], [0.0, 0.0, 5.667]], "supercell_ang": [[0.0, 0.0, 17.001], [17.001, 0.0, 0.0], [0.0, 17.001, 0.0]], "lowest_form": ["Mo 0.00 0.00 0.00", "Ga 1.48 1.48 -1.48", "Ga -1.52 1.59 1.52", "Ga -1.52 -1.52 -1.59", "Ga 1.59 -1.52 1.53", "As -0.01 -2.78 0.01", "As -0.01 -0.01 2.79", "As -2.79 -0.01 0.01", "As 2.87 -0.03 0.03", "As -0.03 -0.03 -2.87", "As -0.03 2.87 0.03"], "highest_saddle": ["Mo 0.00 0.00 0.00", "As 0.81 0.38 2.33", "As -2.33 0.38 -0.81", "Ga -0.79 2.25 0.79", "As 0.67 -2.40 -0.67", "Ga 2.37 -1.01 0.83", "Ga -0.83 -1.01 -2.37", "Ga 2.07 1.88 -2.07", "As 0.71 3.44 -0.71", "As 0.67 0.49 -3.56", "As 3.56 0.49 -0.67", "Ga -3.65 -1.01 0.75", "Ga -0.75 -1.01 3.65", "As -2.16 -2.36 2.16", "Ga -0.77 -3.82 0.77"]}, "notes_on_the_results": {"doubts": ["If the spin changes on the way, to 4 unpaired electrons, the barrier in r²SCAN could be as low as 1.17 eV. The crossing between the spins wasn't calculated.", "If the spin changes on the way, to 4 unpaired electrons, the barrier in HSE06 could be as low as 1.20 eV. The crossing between the spins wasn't calculated."]}, "warnings_in_any_run_including_those_set_aside": {"cutoff_below_recommended": "The cutoff of 420 eV is below the recommended 500 eV.", "changed_orbitals": "An atom's p, d or f electrons moved to other orbitals or atoms between two SCF runs.", "neb_electronic_states": "The barrier may be based on energies from two different electronic states.", "neb_end_point": "The first end point is at least 0.185 eV higher than another geometry on the same side of the energy maximum, so the barrier from this end point is underestimated."}, "run_times": ["a first look at one charge, with several r²SCAN relaxations side by side, in our DFT code (65 atoms): 1,926 s on 16 vCPUs (AMD EPYC).", "a stretch of the search, which is many r²SCAN relaxations and elastic bands, in our DFT code, 11 runs (65 to 217 atoms): 1,937 to 9,112 s each on 32 vCPUs (AMD EPYC, Intel Xeon).", "r²SCAN single point, in our DFT code, 12 runs (65 atoms): 35 to 289 s each on 16 vCPUs (AMD EPYC, Intel Xeon).", "a stretch of the search, which is many r²SCAN relaxations and elastic bands, in our DFT code, 11 runs (65 atoms): 2,810 to 7,673 s each on 16 vCPUs (Intel Xeon).", "r²SCAN single point, at the higher cutoff and on the finer mesh, in our DFT code, 4 runs (217 atoms): 630 to 798 s each on 32 vCPUs (AMD EPYC).", "relaxations in r²SCAN and then in HSE06, in our DFT code, 2 runs (65 atoms): 744 to 1,093 s each on 16 vCPUs (AMD EPYC).", "relaxations in r²SCAN and then in HSE06, in our DFT code (65 atoms): 668 s on 32 vCPUs (AMD EPYC).", "elastic bands in r²SCAN and then in HSE06, with their ends' relaxations, in our DFT code, 4 runs (65 atoms): 2,268 to 7,497 s each on 32 vCPUs (AMD EPYC, Intel Xeon).", "HSE06 single point, in our DFT code, 2 runs (65 atoms): 640 to 726 s each on 16 vCPUs (AMD EPYC)."]}